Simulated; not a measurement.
{"property": "migration barrier of a dopant or an impurity", "host": "GaP", "host_structure": "zinc-blende", "guest": "Zn", "defect": "interstitial Zn", "charge": 0, "unpaired_electrons": 0, "choice_of_charge": "A rough first look in r²SCAN tried the charges +2 and 0. This one was taken as the lowest of those over part of the gap. It needn't be the stable one at a given Fermi level.", "definition": "The highest point of the lowest path that was found on which the guest can travel without end in at least one direction, counted from the defect's lowest form (a form is a relaxed local minimum), at a fixed charge and spin. As for diffusion in equilibrium, the path needn't pass through that form, though a guest that starts there has to get out of it first. The guest may take a host atom's site while that atom stays beside it (within 3.3 Å for the lowest form, unless the path has a lower one, and about 4.7 Å on the way, or 0.3 Å more in the larger cell). It leaves out the energy to form the defect, and any trapping at others.", "method": "Plane-wave PAW DFT in our DFT code, on the host's r²SCAN lattice, with the supercell fixed and all atoms free. Forms were relaxed from many starts and joined by climbing-image elastic bands, in r²SCAN at 420 eV, in 64 sites with 2×2×2 k-points. The search then went on from its low forms and hops in 216 sites with one mean-value k-point. In all it took 89 relaxations and 62 bands in r²SCAN. r²SCAN's barrier is from single points on the deciding structures, at 520 eV with 2×2×2 k-points. HSE06's adds to each of those the change from r²SCAN to HSE06 in the 64-site cell, where both relaxed the forms and the bands. HSE06 had no search of its own. The barrier has no spin polarisation. Single points at 420 eV, with the searches' k-points, then tested the lowest form and the highest saddle against r²SCAN's triplet and, if that lay under 2.5 eV above, against a start with opposite spins. Warnings about magnetism can come from those. There is no zero-point, thermal, spin–orbit or added dispersion term.", "known_errors": "Against measured barriers of interstitials, r²SCAN missed 13 in covalent semiconductors, mostly silicon, by 0.11 eV on average (at worst 0.75 too low); 5 of H, Li and He in TiO₂, SnO₂ and In₂O₃ by 0.42 eV on average (at worst 1.15 too low); and 10 loosely measured ones, most in nitrides, by 0.43 eV on average (at worst 1.15 too low). HSE06 did about as well. None was of a halogen or in HfO₂, ZrO₂ or Al₂O₃, and a measured barrier can include trapping or be along a harder direction. The search can miss a lower form or path. A second one, with other random starts and twice the effort, moved 3 of 97 barriers by over 0.1 eV. VASP, on the same structures, came within 0.02 eV of 18 r²SCAN barriers of closed-shell defects in hosts with a gap, on average, and 0.11 at worst.", "migration_barrier_eV": {"r2SCAN": 1.1, "HSE06": 1.18}, "r2SCAN_barrier_is_for_travel": "in all three dimensions", "directions": {"about": "These are r²SCAN's as relaxed, and those by extent count from form A. Directions and planes are in the conventional cell, and stand for their equivalents, which together may span more dimensions than one path does. All but the lowest had a lighter search, and so are upper bounds.", "r2SCAN_barriers_by_extent_of_travel_eV": {"in all three dimensions": 1.1}, "if_it_never_rests_on_a_host_site": {"r2SCAN_barrier_eV": 0.77, "from_a_form_whose_r2SCAN_energy_is_eV": 0.42, "which_is": "Zn between the sites. Nearest to the guest are 4 P at 2.41 to 2.42 Å and 6 Ga at 2.80 to 2.82 Å."}}, "path": {"about": "Structures and energies here are r²SCAN's as relaxed, before the final single points, and energies count from form A. A letter stands for all of a form's copies by symmetry, and a hop may be taken either way. Up to five of the lowest forms are listed, with those on the path. Other atoms than those named may lie well off their sites.", "forms": {"A": {"r2SCAN_energy_eV": 0.0, "is": "Zn 0.3 Å from a site of Ga, with a displaced Ga atom 2.4 Å from it. Nearest to the guest are 1 P at 2.23 Å, 1 Ga at 2.42 Å and 3 P at 2.51 to 2.52 Å."}, "B": {"r2SCAN_energy_eV": 0.22, "is": "Zn on a site of Ga, with a displaced Ga atom 2.7 Å from it. Nearest to the guest are 4 P at 2.31 to 2.50 Å and 1 Ga at 2.72 Å."}, "C": {"r2SCAN_energy_eV": 0.42, "is": "Zn between the sites. Nearest to the guest are 4 P at 2.41 to 2.42 Å and 6 Ga at 2.80 to 2.82 Å."}, "D": {"r2SCAN_energy_eV": 0.5, "is": "Zn between the sites. Nearest to the guest are 4 Ga at 2.50 Å and 6 P at 2.73 to 2.78 Å."}, "E": {"r2SCAN_energy_eV": 0.87, "is": "Zn 0.7 Å from a site of P, with a displaced P atom 2.1 Å from it. Nearest to the guest are 1 P at 2.14 Å and 1 Ga at 2.22 Å."}}, "hops": [{"hop": 1, "between": ["D", "A"], "largest_moves": "Zn by 2.3 Å and Ga by 2.0 Å", "r2SCAN_energies_along_it_eV": [0.5, 0.68, 1.1, 0.78, 0.29, 0.09, 0.0], "is_the_highest": true}], "a_sequence_of_hops_that_repeats": [1, 1], "at_the_highest_saddle": "Nearest to the guest are 1 P at 2.35 Å, 4 Ga at 2.51 to 2.77 Å and 2 P at 2.60 to 2.63 Å."}, "r2SCAN_as_relaxed_by_sites_in_the_supercell_eV": {"64": 1.09, "216": 1.1, "64, for the larger cell's form and saddle": 1.09}, "structures": {"about": "The cells are the host's r²SCAN ones. The atoms are those within 4.5 Å of the guest, in Å from it, as r²SCAN relaxed them. The saddle needn't lie beside the lowest form.", "space_group": "F-43m (216)", "conventional_cell_ang": [[5.451, 0.0, 0.0], [0.0, 5.451, 0.0], [0.0, 0.0, 5.451]], "supercell_ang": [[0.0, -16.353, 0.0], [-16.353, 0.0, 0.0], [0.0, 0.0, -16.353]], "lowest_form": ["Zn 0.00 0.00 0.00", "P -1.29 1.29 1.29", "Ga 1.39 -1.40 -1.40", "P 1.56 -1.56 1.20", "P 1.56 1.20 -1.56", "P -1.20 -1.57 -1.56", "Ga 0.18 2.57 2.57", "Ga -2.57 -0.18 2.57", "Ga -2.57 2.57 -0.19", "Ga 2.93 -0.19 2.53", "Ga 0.19 -2.93 2.53", "Ga 2.93 2.54 -0.20", "Ga 0.19 2.54 -2.93", "Ga -2.54 -0.19 -2.93", "Ga -2.54 -2.93 -0.20", "Ga 3.00 -3.01 -0.14", "Ga 3.01 -0.13 -3.01", "Ga 0.13 -3.01 -3.01", "P 1.55 1.17 3.89", "P -1.17 -1.56 3.89", "P 1.55 3.89 1.17", "P -1.17 3.89 -1.56", "P -3.89 -1.56 1.17", "P -3.89 1.17 -1.56"], "highest_saddle": ["Zn 0.00 0.00 0.00", "P -2.31 0.27 0.31", "Ga -0.46 -1.75 -1.74", "P 0.59 0.26 -2.52", "Ga -0.98 1.69 1.72", "P 0.58 -2.56 0.27", "Ga 1.91 -1.12 1.63", "Ga 1.92 1.64 -1.12", "P 0.48 2.94 0.27", "P 0.47 0.25 2.97", "P 3.26 0.24 0.25", "Ga -3.61 1.61 -1.10", "Ga -3.61 -1.12 1.64", "Ga -0.87 1.59 -3.83", "Ga -0.88 -3.86 1.61", "P -2.39 -2.63 -2.59", "P -2.22 2.95 -2.46", "P -2.23 -2.49 2.97", "Ga 1.92 -1.13 -3.89"]}, "warnings_in_any_run_including_those_set_aside": {"cutoff_below_recommended": "The cutoff of 420 eV is below the recommended 500 eV.", "neb_end_point": "The first end point is at least 0.460 eV higher than another geometry on the same side of the energy maximum, so the barrier from this end point is underestimated.", "lost_moment": "An atom or the cell lost its initial magnetic moment."}, "run_times": ["a first look at one charge, with several r²SCAN relaxations side by side, in our DFT code (65 atoms): 402 s on 16 vCPUs (AMD EPYC).", "a stretch of the search, which is many r²SCAN relaxations and elastic bands, in our DFT code, 4 runs (65 to 217 atoms): 1,735 to 6,302 s each on 16 vCPUs (AMD EPYC).", "r²SCAN single point, in our DFT code, 2 runs (65 atoms): 39 to 50 s each on 16 vCPUs (AMD EPYC).", "r²SCAN single point, at the higher cutoff and on the finer mesh, in our DFT code, 4 runs (217 atoms): 301 to 391 s each on 16 vCPUs (AMD EPYC).", "relaxations in r²SCAN and then in HSE06, in our DFT code (65 atoms): 199 s on 16 vCPUs (AMD EPYC).", "elastic bands in r²SCAN and then in HSE06, with their ends' relaxations, in our DFT code, 3 runs (65 atoms): 822 to 923 s each on 16 vCPUs (AMD EPYC).", "HSE06 single point, in our DFT code (65 atoms): 153 s on 16 vCPUs (AMD EPYC).", "r²SCAN single points that test a closed shell against spin-polarised states, in our DFT code (217 atoms): 732 s on 16 vCPUs (AMD EPYC).", "r²SCAN and HSE06 single points that test a closed shell against spin-polarised states, in our DFT code, 2 runs (65 atoms): 934 to 1,168 s each on 16 vCPUs (AMD EPYC)."]}